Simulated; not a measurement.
{"formula": "La2MgPdO6", "space_group": "P2_1/c", "property": "dielectric response", "method": {"name": "r²SCAN perturbation theory, at 0 K", "program": "dft", "known_error": "In our tests against measurements, in r²SCAN, electronic permittivities over 5, in transition metals' compounds, were typically 16% too high (12 crystals), and static ones from 20 to 40 were 16% off (20, mostly measured at room temperature)."}, "notes": ["The indices and the reflectance, at normal incidence, hold well below the gap and above the vibrations, and the polarisability is by Clausius and Mossotti's relation. A single permittivity is a mean over directions, and the single index and the reflectance follow from the mean electronic permittivity. The principal indices are listed lowest first, and the birefringence is their spread.", "Tensors have x along a and y in the plane of a and b, and a Born tensor is that of the atom at its site's listed position, with a row for each direction of the field. An element's sites are numbered in the structure's order.", "The listed frequencies are harmonic, at Γ and transverse, with each degenerate set given once. Stability away from Γ wasn't calculated.", "The remaining notes are on the crystal's structure and ground state.", "In our tests on compounds of Rh, Ir, Pd, Pt or Au with oxygen or a halogen, the gap in r²SCAN was typically 30 to 50% narrower than HSE06's, which may itself be too wide."], "values": {"static_permittivity": 20.0, "electronic_permittivity": 5.51, "ionic_permittivity": 14.5, "refractive_index": 2.35, "principal_refractive_indices": [2.333, 2.343, 2.364], "birefringence": 0.031, "reflectance_below_the_gap": 0.162, "electronic_polarisability_Å3_per_formula_unit": 17.7, "static_permittivity_tensor": [[20.1, 0, -0.1], [0, 20.4, 0], [-0.1, 0, 19.6]], "electronic_permittivity_tensor": [[5.55, 0, -0.06], [0, 5.49, 0], [-0.06, 0, 5.48]], "born_charges_e": [{"site": "La", "mean": 4.29, "tensor": [[4.48, -0.32, -0.31], [-0.31, 4.24, 0.03], [0.21, 0.32, 4.16]]}, {"site": "Mg", "mean": 2.69, "tensor": [[2.66, -0.3, 0.51], [0.31, 2.73, 0.07], [-0.44, 0.15, 2.67]]}, {"site": "Pd", "mean": 2.45, "tensor": [[2.49, 0.05, 0.12], [-0.2, 2.36, -0.07], [-0.25, 0.09, 2.49]]}, {"site": "O1", "mean": -2.3, "tensor": [[-2.34, -0.16, -0.34], [-0.23, -1.86, 0.16], [-0.34, 0.1, -2.69]]}, {"site": "O2", "mean": -2.29, "tensor": [[-2.58, 0.31, 0.14], [0.29, -2.25, -0.05], [0.24, 0.01, -2.04]]}, {"site": "O3", "mean": -2.27, "tensor": [[-2.13, -0.32, 0.2], [-0.34, -2.68, 0.37], [0.23, 0.36, -2.0]]}], "infrared_active_frequencies_cm-1": [84, 127, 130, 152, 159, 160, 165, 166, 212, 278, 284, 289, 302, 306, 327, 332, 342, 348, 353, 355, 382, 384, 401, 408, 410, 427, 461, 575, 577, 585, 591, 591, 605], "permittivity_that_each_adds": [0.01, 0.92, 0.28, 2.83, 2.15, 2.75, 0.64, 0.35, 0.0, 0.0, 0.0, 0.04, 0.18, 0.19, 0.31, 0.0, 0.28, 0.34, 0.25, 0.69, 0.0, 0.01, 0.48, 0.0, 0.7, 0.06, 0.04, 0.01, 0.37, 0.35, 0.29, 0.0, 0.01], "other_optical_frequencies_cm-1": [86, 99, 131, 136, 146, 155, 165, 188, 190, 236, 281, 302, 308, 359, 376, 385, 394, 461, 579, 580, 581, 618, 647, 654], "highest_polar_longitudinal_frequency_cm-1": 671}, "structure": {"cell": {"a": 5.579, "b": 5.611, "c": 9.656, "beta": 125.22}, "sites": [["La", "4e", 0.2581, 0.0384, 0.7499], ["Mg", "2a", 0, 0, 0], ["Pd", "2d", 0.5, 0, 0.5], ["O", "4e", 0.1731, 0.017, 0.253], ["O", "4e", 0.2587, 0.71, 0.0429], ["O", "4e", 0.3346, 0.2155, 0.0433]], "relaxed_in": "r²SCAN", "starting_structure": "a calculated one from the Alexandria database"}, "ground_state": {"method": "r²SCAN", "program": "dft", "energy_above_hull_meV_per_atom": 0, "magnetic_order": "none"}, "notes_on_the_results": {"notes": ["Of the 14.5 that the ions add to the mean permittivity, 2.83 comes from the vibration at 152 cm⁻¹ (kinetic energy 37% La, 31% Pd and 30% O), 2.75 from that at 160 cm⁻¹ (41% La, 34% Pd and 23% O) and 2.15 from that at 159 cm⁻¹ (39% Pd, 38% La and 22% O). The lowest vibration that adds 0.1 or more is at 127 cm⁻¹ (81% La), and adds 0.92. The polar vibrations' mean frequency, weighted by what each adds and taken over inverse squares, is 179 cm⁻¹.", "The lowest optical vibration's kinetic energy is 91% La, and the highest one's 100% O.", "The structure's symmetry forbids piezoelectricity."]}, "run_times": {"this_property": ["r²SCAN DFPT Γ-point phonons, permittivity and Born charges with their ground state (20 atoms, 75 k-points, 144-point k-mesh for the field's response in a reduced basis): 23 min on 16 vCPUs (Intel Xeon)."]}}